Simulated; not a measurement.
{"property": "core-level binding energies and their shifts (XPS)", "surface": "Si(100)-(2×1), with one H on each dimer atom", "species": "NbCl5 (niobium pentachloride), adsorbed whole. Its Nb is bonded to 1 H of the surface.", "structure_from": "r²SCAN+rVV10 in our DFT code relaxed it, after a search with a learned potential. It's the lowest structure found in which the adsorbate stays whole, and its reactions, which may lead lower, weren't searched for. In that functional it lies at -0.73 eV from the clean slab and the free adsorbate.", "series": ["Core levels after adsorption of the compounds MCl5 on Si(100)-(2×1), with one H on each dimer atom, changing the central atom M", "Core levels after adsorption of NbCl5 on the metals, nitrides and oxides that meet in selective deposition, changing the surface", "Core levels after adsorption of NbCl5 on Si(100), changing how the surface is ended"], "slab": "The slab was cut from the bulk crystal, with 7 atomic layers and an H-capped back. The lowest 2 layers and their H are held. Here its cell has 56 Si, 24 H, Nb and 5 Cl in all, on 1.18 nm², which makes 0.85 of the added species per nm². This is the flat monohydride, whereas a wafer that was last cleaned in HF is rougher and richer in H.", "definition": "A binding energy is the energy that takes one electron out of that atom's core shell, with the other electrons relaxed and the nuclei held, as in the main line of an X-ray photoelectron spectrum (XPS). It counts from the clean face's vacuum level, with the substrate's own lines held where they are on the clean face, as spectra are aligned in practice. A measured spectrum counts from the sample's Fermi level, and so lies several eV lower, so it's the distances between the lines here, the substrate's included, that compare with one. A shift is this line less the other, so that a positive one is a higher binding energy. Its initial-state part is the change in the depth of the shell's Kohn–Sham level without a hole, and its final-state part is the rest, which is negative where the hole is better screened. Satellites, multiplets and vibrations are left out.", "method": "Plane-wave PAW DFT in VASP 6.6.1, in r²SCAN, HSE06 and PBEsol, all on that one structure, with a cutoff of 450 eV, real-space projectors, Gaussian smearing of 0.05 eV, a shifted 2×2 mesh, and the Coulomb kernel cut off across the vacuum. The PAW files are Si_GW, H, Nb_sv and Cl_GW. Each energy is the difference of two self-consistent total energies, with and without the hole (ΔSCF). The hole is spherical and has no spin, and the rest of the core is frozen. The runs have no spin. The electron leaves the slab. Our own classical correction turns the thin slab, with a hole in every cell, into a thick solid with one hole. It treats the hole as a charge in a layered dielectric (after Komsa and Pasquarello, Phys. Rev. Lett. 110, 095505, 2013), whose permittivity is the slab's own answer to a field in r²SCAN. With a hole the bands' fillings are held, with few or no empty bands, so VASP's warnings of too few bands and of their order are expected. The energy is minimised until a step gains under 3 meV, or for at most 16 steps (twice, if those still gain over 30), in PBEsol from the ground state's orbitals, and then in each other functional from the last one's. That aims at the state which grows out of the ground state, though where the hole pulls an empty level down, electrons can drift into it. HSE06 took one point of that mesh, plus r²SCAN's change from there to the whole mesh. Charges are Bader's, from critic2, and count the hole's own. They're only a rough guide to a shift, since a hole makes its atom's basin swell, and the border between two atoms of one element moves easily. So a species' gain of Bader electrons overstates what the hole draws from the slab, most of all where its atom is bonded to the surface. A bond here is a distance within about 0.4 Å of the sum of two covalent radii.", "scale": "The calculation gives only differences, so each functional is made to match one measured line of each element, which no shift depends on: Nb 3d5/2 at 202.3 eV from the Fermi level in niobium (as given by the X-Ray Data Booklet), with HSE06 made to match r²SCAN on NbCl5 gas instead; Cl 2p3/2 at 207.39 eV in HCl gas (as given by Beach, 1985); Si 2p3/2 at 107.1 eV in SiH4 gas (our estimate from the 107.3 eV that Ozaki et al., 2016 give for Si 2p, which we take for the doublet's centre). ", "known_errors": "Our lab check was on bare and ended faces of Si, Ge, diamond and SiC, small organic molecules on Si and Ge, and bare III–V faces. r²SCAN missed 31 measured shifts between two lines of one element in one sample by 0.12 eV on average, or 25% of their mean size (HSE06 by 0.12 eV and PBEsol by 0.14 eV), and by 0.6 at most, and had the right sign in 24 of the 25 of 0.2 eV or more. It missed 6 distances between lines of unlike elements by 0.17 eV on average, or 0.06% (HSE06 by 0.16 eV and PBEsol by 0.24 eV), and by 0.3 at most. In a change of those from one species or surface to another it missed by 0.23 eV, or 25% of the changes' mean size. That met our own marks. It had no case like this one, with such a species on this sort of substrate, so these values' errors may be larger. A transition metal's own line in a compound is less sure: r²SCAN missed 6 measured shifts of Ti, Cr, Fe and Co between gases by 0.45 eV on average, or 18% (HSE06 by 0.30 eV). The scale of Nb is set in a metallic crystal, and carries over to other materials less well. On such scales r²SCAN's binding energies of gases were off from measurements by -0.1 to +0.1 eV for Sn, -1.2 to -0.3 eV for Ti, -1.1 to -0.3 eV for Cr, +0.3 to +0.4 eV for Fe and +0.2 to +0.9 eV for Co (at most 0.3%), and no other element was tested. A distance between such a line and another element's has that error too, and shifts between like compounds should be surer. On the molecules by which we chose the PAW files, r²SCAN's shifts differed on average from those of all-electron PySCF, whose whole core relaxes, by 0.12 eV for Nb (5%; 2 molecules; 0.08 eV in the final-state part alone), 0.09 eV for Cl (3%; 7 molecules; 0.03 eV in the final-state part alone) and 0.18 eV for Si (7%; 6 molecules; 0.11 eV in the final-state part alone). In tests on a few insulators and semiconductors, a line moved by 0.03 eV on average and 0.16 at most with the holes twice as far apart, at the same coverage (21 holes, in PBEsol); by 0.03 eV on average and 0.10 at most with a thicker slab (9 holes, in PBEsol); by 0.01 eV on average and 0.08 at most with a finer k-mesh (15 holes, in PBEsol); by 0.03 eV on average and 0.13 at most with a cutoff of 600 eV and exact projectors (9 holes, in r²SCAN). No shift of a surface species from a free molecule was checked against measurements, and such a one also has the error of the face's vacuum level. The lines are for this coverage, and include the field of the species in the other cells. In three PBEsol tests outside metals, a quarter of the coverage moved a line by 0.14 to 0.37 eV, or 14 to 27% of the species' change to the vacuum level. A line also depends on its structure: bonds 0.02 Å shorter moved one molecule's Hf 4f by 0.22 eV.", "substrate": {"about": "Its own lines are of a hole on one atom near the clean slab's middle, which is only 4 Å under its outermost atoms, moved by their initial-state shifts to the mean of that element's atoms there.", "binding_energy_eV": {"Si 2p3/2": {"r²SCAN": 103.85, "HSE06": 103.91, "PBEsol": 103.99}}, "standard_deviation_of_those_atoms'_levels_in_r²SCAN_eV": {"Si": 0.17}, "electronic_permittivity_in_the_slab's_middle_in_r²SCAN": 11.3, "change_of_the_vacuum_level_from_the_clean_face's_in_r²SCAN_eV": 0.34}, "lines": [{"line": "Nb 3d5/2", "atom": "Nb1", "which_is": "Nb in NbCl5, bonded to H and 5 Cl", "atoms_like_it_with_itself": 1, "bond_lengths_ang": {"H": [2.03], "Cl": [2.26, 2.33, 2.33, 2.33, 2.33]}, "height_over_the_clean_face's_outermost_heavy_atom_ang": 3.2, "rerun": "So r²SCAN and HSE06 were run again from r²SCAN's own ground state, which stops sooner, with less of that transfer, and those are the values here. Where a transfer is real, the first value may be the better one. PBEsol's correction for the images takes the new dipole too. At first r²SCAN gave 211.89 eV.", "doubt": "Its energy was slow to settle, probably as electrons drifted into a level that the hole pulls down. So every functional's value may include some or all of that transfer, and a measured line may be split, or lie higher. ", "binding_energy_eV": {"r²SCAN": 212.37, "HSE06": 212.31, "PBEsol": 211.69}, "shifts": [{"from": "free NbCl5's Nb bonded to 5 Cl", "eV": {"r²SCAN": -2.34, "HSE06": -2.41, "PBEsol": -2.44}, "initial-state_part_in_r²SCAN_eV": -0.5, "final-state_part_in_r²SCAN_eV": -1.84}], "in_r²SCAN": {"bader_charge_without_and_with_the_hole_e": [2.35, 2.06], "species'_gain_of_bader_electrons_with_the_hole": 0.37, "correction_for_the_hole's_images_already_included_eV": 2.93}}, {"line": "Cl 2p3/2", "atom": "Cl2", "which_is": "Cl in NbCl5, bonded to Nb", "atoms_like_it_with_itself": 4, "bond_lengths_ang": {"Nb": [2.33]}, "height_over_the_clean_face's_outermost_heavy_atom_ang": 3.2, "doubt": "Its energy was slow to settle, probably as electrons drifted into a level that the hole pulls down. So every functional's value may include some or all of that transfer, and a measured line may be split, or lie higher. ", "binding_energy_eV": {"r²SCAN": 203.69, "HSE06": 203.74, "PBEsol": 203.66}, "shifts": [{"from": "free NbCl5's Cl bonded to Nb (the mean of 5 such atoms, at 205.83 eV in r²SCAN, which lie from 205.43 to 206.10)", "eV": {"r²SCAN": -2.14, "HSE06": -2.14, "PBEsol": -2.17}, "initial-state_part_in_r²SCAN_eV": -0.71, "final-state_part_in_r²SCAN_eV": -1.43}], "in_r²SCAN": {"bader_charge_without_and_with_the_hole_e": [-0.51, 0.07], "species'_gain_of_bader_electrons_with_the_hole": 0.17, "correction_for_the_hole's_images_already_included_eV": 3.08}}, {"line": "Cl 2p3/2", "atom": "Cl3", "which_is": "Cl in NbCl5, bonded to Nb", "atoms_like_it_with_itself": 1, "bond_lengths_ang": {"Nb": [2.26]}, "height_over_the_clean_face's_outermost_heavy_atom_ang": 5.4, "rerun": "So r²SCAN and HSE06 were run again from r²SCAN's own ground state, which stops sooner, with less of that transfer, and those are the values here. Where a transfer is real, the first value may be the better one. PBEsol's correction for the images takes the new dipole too. At first r²SCAN gave 204.27 eV.", "doubt": "Its energy was slow to settle, probably as electrons drifted into a level that the hole pulls down. So every functional's value may include some or all of that transfer, and a measured line may be split, or lie higher. ", "binding_energy_eV": {"r²SCAN": 204.41, "HSE06": 204.46, "PBEsol": 204.31}, "shifts": [{"from": "free NbCl5's Cl bonded to Nb (the mean of 5 such atoms, at 205.83 eV in r²SCAN, which lie from 205.43 to 206.10)", "eV": {"r²SCAN": -1.42, "HSE06": -1.41, "PBEsol": -1.52}, "initial-state_part_in_r²SCAN_eV": -0.02, "final-state_part_in_r²SCAN_eV": -1.4}], "in_r²SCAN": {"bader_charge_without_and_with_the_hole_e": [-0.44, 0.12], "species'_gain_of_bader_electrons_with_the_hole": 0.21, "correction_for_the_hole's_images_already_included_eV": 3.26}}], "agreement_of_the_functionals": {"shifts_whose_sign_they_agree_on": 3, "shifts_whose_sign_they_disagree_on": 0, "their_mean_span": "0.08 eV, or 4% of the shifts' mean size"}, "structure": {"about": "In Å, with z along the outward normal. The atoms with lines are numbered, and the rest of the species and the slab's nearest atoms follow.", "cell_ang": [[10.872, 0.0, 0.0], [0.0, 10.872, 0.0], [0.0, 0.0, 25.0]], "atoms": ["Nb1 0.00 0.00 0.00", "Cl2 -0.04 2.33 0.01", "Cl3 0.45 -0.45 2.17", "H -0.37 0.36 -1.97", "Cl -0.13 -2.16 -0.87", "Cl 2.16 0.13 -0.88", "Cl -2.33 0.04 0.02", "Si -0.78 0.78 -3.36", "H 2.66 -2.66 -1.80", "H 2.39 3.09 -1.82", "H -3.09 -2.39 -1.82", "Si -1.69 -1.09 -4.45", "Si 1.08 1.68 -4.45", "Si -2.47 2.47 -3.23", "H 5.33 0.11 -1.81", "H -0.11 -5.34 -1.81", "H -2.81 2.80 -1.81"]}, "run_times": ["the ground state of a slab in VASP, in PBEsol and then r²SCAN, with its answer to a field (86 atoms): 508 s on 16 vCPUs (Intel Xeon).", "the ground state of a slab in VASP, in PBEsol and then r²SCAN and then HSE06 (86 atoms): 814 s on 16 vCPUs (AMD EPYC).", "a core hole of a slab in VASP, in PBEsol and then r²SCAN, 3 runs (86 atoms): 365 to 522 s each on 16 vCPUs (AMD EPYC).", "a core hole of a slab in VASP, in PBEsol and then r²SCAN and then HSE06, 3 runs (86 atoms): 458 to 867 s each on 16 vCPUs (AMD EPYC).", "a core hole of a slab in VASP, in r²SCAN, 2 runs (86 atoms): 315 to 442 s each on 16 vCPUs (AMD EPYC, Intel Xeon).", "a core hole of a slab in VASP, in r²SCAN and then HSE06, 2 runs (86 atoms): 447 to 820 s each on 16 vCPUs (Intel Xeon)."]}